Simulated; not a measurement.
{"formula": "ZrCrSi", "space_group": "I4/mmm", "property": "optical response and colour of a metal", "method": {"name": "r²SCAN", "program": "dft", "known_error": "In our tests on 21 metals, its reflectance near 633 nm missed the measured one by 4 percentage points in the median, but by 19 to 28 in copper, TiN and AuAl₂, and in an earlier test by 38 in VN."}, "notes": ["The spectrum is that of independent particles, without local fields or spin–orbit coupling. The free electrons' damping isn't calculated, but taken as 0.1 eV. The transitions between bands are smeared by 0.1 eV, and their lifetimes, which would smooth peaks and dips, are left out.", "A reflectance is a flat surface's at normal incidence, and the colour is that of its mirror reflection in daylight. They and ε are means over polarisations. The film is free-standing and has that mean ε, and the sunlight is AM1.5G. The sphere is far smaller than the wavelength, and a value for a range is a mean over photon energy.", "These are the figures of the magnetic order that is given, and can change much with that order. The plasma energy and colour can be far off if the moments are false.", "The lowest plasmon is taken as the first energy at which ε₁ rises through zero with an ε₂ under 2, or under 5 if that zero is sharp. The strongest peak of energy loss can lie far higher. Over 8 eV ε₁ often grazes zero, so the plasmon can be many eV wide, and another zero could have counted. Its energy hasn't been tested against measurement.", "The remaining notes are on the crystal's structure and ground state.", "r²SCAN puts the magnetic metals Cr, Fe and Co too low in energy beside many of their compounds, so one that has been made can seem unstable, most of all where that element is among its competing phases.", "r²SCAN can give a metal moments that are too large, or that the real one lacks, and can choose the wrong order.", "r²SCAN's large moments on Cr made several metals' volumes over 5% too large in our tests."], "caution": "The crystal's structure or ground state is in some doubt; see the notes after the results.", "structure": {"cell": {"a": 3.746, "c": 14.154}, "sites": [["Zr", "4e", 0, 0, 0.1765], ["Cr", "4c", 0, 0.5, 0], ["Si", "4e", 0, 0, 0.375]], "relaxed_in": "r²SCAN", "starting_structure": "a calculated one from the Alexandria database"}, "values": {"unscreened_plasma_energy_of_free_electrons_eV": 3.39, "least_unscreened_plasma_energy_over_polarisations_eV": 2.42, "polarisation_of_plasmon_and_onset": "across c", "lowest_plasmon_eV": 17.66, "interband_onset_eV": null, "reflectance_percent": {"450 nm": 46, "550 nm": 48, "633 nm": 55, "650 nm": 55}, "permittivity_at_633_nm": {"ε1": 0.65, "ε2": 22}, "interband_ε2": {"0.5 eV": 34, "0.75 eV": 35, "1 eV": 29, "1.25 eV": 27, "1.5 eV": 24, "2 eV": 20, "3 eV": 13, "5 eV": 9.4}, "colour_CIELAB": {"L*": 75, "a*": 3, "b*": 3, "C*": 4}, "sunlight_absorbed_by_an_opaque_piece_percent": 47, "daylight_through_a_10_nm_film_percent": 26, "width_of_hyperbolic_range_eV": 0.0, "absorption_of_a_small_sphere_in_water_um2_per_um3": {"400 to 700 nm": 15, "700 to 1350 nm": 5.0}, "mean_interband_ε2_from_800_to_2500_nm": 31}, "ground_state": {"method": "r²SCAN", "program": "dft", "energy_above_hull_meV_per_atom": 15, "magnetic_order": "antiferromagnetic"}, "notes_on_the_results": {"notes": ["The free electrons' plasma energy is 3.39 eV (3.8 across c and 2.4 along c). The plasmon is given for light polarised across c, where the crystal conducts best. That polarisation's ε₁ first rises through zero at 0.68 eV, but with an ε₂ of 29 that is too damped to count as a plasmon. The lowest zero that is sharp, or has little loss, is the plasmon at 17.66 eV.", "For light polarised across c, the ε₂ of the transitions between bands is already over 1 at 0.3 eV, the lowest energy that is looked at, so no onset is given. A clear window, in which it stays under 1 just above the plasmon, is looked for only where the plasmon lies under 5 eV.", "At 633 nm, by axis, ε is −0.91 + 19i across c and 3.8 + 26i along c.", "The absorption of a small sphere of it in water has no strong, clear peak between 0.5 and 5 eV, but rises to 49 μm² per μm³ by 5 eV. The sphere's plasmon needs ε₁ near −3.5 and a small ε₂.", "From 6.82 eV to 7.76 eV, ε₁ is negative for one polarisation and positive for another, and that is the widest of several such stretches. But to count as hyperbolic it has to be larger in size than ε₂ in both, and no such range is 0.05 eV wide. Within that stretch it comes nearest at 7.15 eV, where ε is −2.2 + 7.5i across c and 1.8 + 6.0i along c.", "The remaining notes are on the crystal's structure and ground state.", "The crystal lies 15 meV per atom above another structure of this formula, one built by analogy with a form of ZrVSi, in space group P4/nmm."]}, "run_times": {"this_property": ["r²SCAN single point with independent-particle optics (6 atoms, 1,125 k-points, 82 bands, k·p interpolation between the k-points, spin-polarised): 38 s on 16 vCPUs (AMD EPYC)."]}}